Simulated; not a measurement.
{"formula": "HfPd2Pt", "space_group": "P4/mmm", "property": "relaxed structure and formation energy", "method": {"name": "r²SCAN", "program": "dft", "known_error": "On alloys and other crystals with few anions or none in our tests, it missed measured formation enthalpies by 0.05 eV per atom and volumes by 1.5% on average. Its competing phases and elements may have used any of our builds. Put on one zero, their energies agreed within 0.13 meV per atom in nine of ten, but about one magnetic run in fifty ended in another state."}, "notes": ["A learned potential took the relaxation's first steps, and DFT finished it. No distortion of lower symmetry was looked for, except any that an order of spins or orbitals brings, so the crystal may be unstable against one.", "The values with spin–orbit coupling rest on a further run, with no atom moved. All the others leave it out.", "The hull is built from a list of measured and predicted phases of these elements, in the same method. Most of those were relaxed by a learned potential and then loosely by DFT, which in a few left the potential's cell as it was.", "In our tests the cohesive energies of 22 transition metals missed by 0.4 eV per atom on average, and a compound carries its elements' errors in proportion.", "The states at the Fermi level are averaged over about 0.1 eV.", "The formation energy is relative to hcp Hf, fcc Pd (ferromagnetic in r²SCAN, unlike the real metal; the moments lower that metal by about 10 meV per Pd atom) and fcc Pt.", "Our list of phases has no other structure of this formula, so none was compared."], "values": {"formation_energy_eV_per_atom": -0.983, "energy_above_hull_meV_per_atom": 0, "cohesive_energy_eV_per_atom": 6.04, "band_gap_eV": 0.0, "states_at_fermi_level_per_eV_per_atom": 0.11, "unenhanced_sommerfeld_coefficient_mJ_per_K2_per_mol_of_atoms": 0.25, "density_g_per_cm3": 15.34, "volume_Å3_per_atom": 15.87, "magnetic_order": "none", "formation_energy_with_spin_orbit_eV_per_atom": -0.974, "band_gap_with_spin_orbit_eV": 0.0, "states_at_fermi_level_with_spin_orbit_per_eV_per_atom": 0.1, "dimensions_of_bonding": 3, "is_polar": false, "nearest_neighbours_Å": {"Hf–Pt": 2.81, "Pd–Pd": 2.81}, "neighbours": {"Hf": "4 Pt at 2.81 Å and 8 Pd at 2.83 Å [cuboctahedron]", "Pd": "4 Pd at 2.81 Å, 4 Hf at 2.83 Å and 4 Pt at 2.83 Å [cuboctahedron]", "Pt": "4 Hf at 2.81 Å and 8 Pd at 2.83 Å [cuboctahedron]"}, "shortest_distances_of_other_pairs_Å": {"Hf–Hf": 3.97, "Pt–Pt": 3.97}, "lowest_mixture_of_other_formulas": [{"formula": "Hf2Pd3Pt3", "space_group": "Pmmm", "share_of_atoms": 0.667, "formation_energy_eV_per_atom": -1.03, "structure_is_from": "OQMD"}, {"formula": "HfPd3", "space_group": "P6_3/mmc", "share_of_atoms": 0.333, "formation_energy_eV_per_atom": -0.881, "structure_is_from": "the Materials Project"}], "energy_above_that_mixture_meV_per_atom": -2}, "structure": {"cell": {"a": 3.969, "c": 4.03}, "sites": [["Hf", "1a", 0, 0, 0], ["Pd", "2e", 0, 0.5, 0.5], ["Pt", "1c", 0.5, 0.5, 0]], "relaxed_in": "r²SCAN", "before_relaxation": {"source": "a calculated one from the Alexandria database", "space_group": "P4/mmm", "cell": {"a": 3.991, "c": 4.068}, "sites": [["Hf", "1a", 0, 0, 0], ["Pd", "2e", 0, 0.5, 0.5], ["Pt", "1c", 0.5, 0.5, 0]]}}, "notes_on_the_results": {"notes": ["The relaxed crystal is itself among the listed phases, one from Alexandria.", "No lower state came from starting with parallel spins."]}, "run_times": {"relaxation_and_ground_state": ["The learned potential PET-MAD, first guess at the structure, which DFT may not use (4 atoms): 16 s on 4 vCPUs (AMD EPYC).", "r²SCAN single point, 4 runs (4 atoms): from 6 s (490 k-points, light settings) to 8 s (490 k-points, spin-polarised, light settings) on 4 vCPUs (AMD EPYC), summing to 30 s.", "r²SCAN relaxation (4 atoms, 588 k-points, 4 steps): 11 s on 4 vCPUs (AMD EPYC).", "r²SCAN relaxation (4 atoms, 3,168 k-points, 4 steps): 11 s on 16 vCPUs (AMD EPYC).", "r²SCAN single point with band energies (4 atoms, 686 k-points, bands at 292 k-points): 16 s on 4 vCPUs (AMD EPYC).", "r²SCAN single point with density of states (4 atoms, 2,000 k-points): 18 s on 4 vCPUs (AMD EPYC).", "r²SCAN+SOC single point with density of states (4 atoms, 2,000 k-points): 18 s on 16 vCPUs (AMD EPYC).", "Together these used 14 vCPU-minutes."]}}